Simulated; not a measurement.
{"formula": "Sc8CoIn3", "space_group": "P6_3mc", "property": "electric field gradients and quadrupole couplings", "method": {"name": "r²SCAN", "program": "dft", "known_error": "In our tests on 74 crystals, none a known magnet or with a U, 83 quadrupole couplings lay typically 10% from the measured ones, but small ones can be far off, and in four salts with nearly degenerate d orbitals Fe's Mössbauer splittings were mostly 1.6 to 3 times too large."}, "notes": ["The gradients are for atoms at rest. Vzz is the tensor's principal value of largest size. A coupling is the size of eQVzz/h, for the isotope's tabulated quadrupole moment Q (Stone, IAEA, INDC(NDS)-0833, 2021). A site's number counts its element's sites in the structure's order.", "Spin–orbit coupling is left out, which can move the gradients at and beside In. In our tests it moved some heavy elements' by next to nothing, and Bi's in Bi₂Se₃ by over half.", "The gradients are those of the magnetic state, whose order, uneven filling of the orbitals or slight distortion can give a site a gradient or an asymmetry that the structure's symmetry forbids. Where it makes a site's atoms differ, the largest is given. An NQR line leaves out the hyperfine field of that order, which would split it.", "The remaining notes are on the crystal's structure and ground state.", "r²SCAN can give a metal moments that are too large, or that the real one lacks, and can choose the wrong order."], "caution": "Some of these results are doubtful; see the notes after them.", "values": {"sites": {"Sc1": {"Vzz_1e21_V_per_m2": -2.6, "asymmetry": 0.0, "isotope": "45Sc", "quadrupole_coupling_size_MHz": 13.8, "highest_NQR_line_MHz": 2.96}, "Sc2": {"Vzz_1e21_V_per_m2": -1.17, "asymmetry": 0.0, "isotope": "45Sc", "quadrupole_coupling_size_MHz": 6.2, "highest_NQR_line_MHz": 1.33}, "Sc3": {"Vzz_1e21_V_per_m2": -3.06, "asymmetry": 0.5, "isotope": "45Sc", "quadrupole_coupling_size_MHz": 16.3, "highest_NQR_line_MHz": 3.4}, "Sc4": {"Vzz_1e21_V_per_m2": -3.09, "asymmetry": 0.41, "isotope": "45Sc", "quadrupole_coupling_size_MHz": 16.5, "highest_NQR_line_MHz": 3.46}, "Co": {"Vzz_1e21_V_per_m2": 1.59, "asymmetry": 0.0, "isotope": "59Co", "quadrupole_coupling_size_MHz": 16.2, "highest_NQR_line_MHz": 3.47}, "In": {"Vzz_1e21_V_per_m2": 5.27, "asymmetry": 0.65, "Vzz_axis": "towards a neighbouring Sc", "isotope": "115In", "quadrupole_coupling_size_MHz": 98.4, "highest_NQR_line_MHz": 15.8}}}, "structure": {"cell": {"a": 9.706, "c": 6.484}, "sites": [["Sc", "2a", 0, 0, 0], ["Sc", "2b", "1/3", "2/3", 0.102], ["Sc", "6c", 0.1798, 0.8202, 0.7756], ["Sc", "6c", 0.469, 0.531, 0.4923], ["Co", "2b", "1/3", "2/3", 0.7125], ["In", "6c", 0.1633, 0.8367, 0.245]], "relaxed_in": "r²SCAN", "starting_structure": "a guess, made by putting other elements into another crystal's structure, and relaxing or resizing it with learned potentials"}, "ground_state": {"method": "r²SCAN", "program": "dft", "energy_above_hull_meV_per_atom": 0, "magnetic_order": "antiferromagnetic", "kind_of_order_is_decided_in_this_method": false}, "notes_on_the_results": {"notes": ["By Löwdin's projections, In's p orbital along the axis of Vzz holds 0.97 electrons, and the two across it 1.04 each on average. These counts move charge from anions to cations, so they compare only between sites with like neighbours, and to about 0.03 electron. In our tests an imbalance of under 0.2 electron followed the gradient poorly.", "At Sc1, Sc2, Sc3, Sc4 and Co, a coarser mesh of k-points may change the gradient by up to a quarter, or by 0.04 × 10²¹ V/m² where it is small.", "The remaining notes are on the crystal's structure and ground state.", "The magnetic order is undecided, since the lowest states are too close to rank with confidence."]}, "run_times": {"this_property": ["r²SCAN single point with electric field gradients, 2 runs (48 atoms, spin-polarised): 17 min (108 k-points) and 20 min (100 k-points) on 16 vCPUs (AMD EPYC).", "r²SCAN single point (48 atoms, 100 k-points, spin-polarised): 22 min on 16 vCPUs (AMD EPYC).", "Together these used 16 vCPU-hours."]}}